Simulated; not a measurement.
{"defect": "interstitial H", "place": "0.4 Å into the monolayer WS₂ from interface 1, monolayer WS₂ under amorphous HfO₂", "stack": "amorphous HfO₂ on monolayer WS₂", "series": ["interstitial H in a stack of amorphous HfO₂ on monolayer WS₂, by its depth at interface 1, monolayer WS₂ under amorphous HfO₂"], "model": "The clean cell has 198 atoms and is 12.7 × 11.0 Å in the plane. It repeats 6 Å of monolayer WS₂ and 13 Å of amorphous HfO₂, with no vacuum. The periodic stack alternates unstrained monolayer WS₂ with amorphous HfO₂, whose outermost O atoms are 11 Å apart, across van der Waals gaps. One S atom has a weak bond of 2.9 Å to an exposed Hf. The oxide's faces have 2.9 hydroxyl groups per nm². The oxide was melted and quenched alone, between flat walls, on the learned potential NEP89, and then annealed on the learned potential PET-MAD, while a restraint kept the film from polarising along the normal. This one was chosen from 8 that r²SCAN+rVV10 relaxed, by their energies, gaps, built-in fields and odd coordinations. It was made with Mo, of which W then replaced all. r²SCAN+rVV10 aged it by keeping whichever of 294 local disturbances lowered it without ordering the glass further, and relaxed its atoms and its period. It is one model of many possible local structures.", "method": "Plane-wave PAW DFT in our DFT code, with waves that fade out about a cutoff of 510 eV and end at 561, the one k-point (¼, ¼, ¼) and 0.01 eV of Gaussian smearing. The meta-GGA r²SCAN and the screened hybrid HSE06 each relaxed all the atoms, at a fixed lattice. In this stack r²SCAN has rVV10 and HSE06 has D3(BJ), and the others have no dispersion. In the model that corrects for periodic images, the sheet has its bulk crystal's permittivities over one layer's spacing, and a further 0.6 Å of vacuum, with smoothed edges, parts it from the insulator on each side. That width was fitted to the far atoms' potentials in 58 charged states of such stacks with glasses, and in five with h-BN. The learned potential PET-MAD, which knows no charge, relaxed 76 starts near this site and proposed 32 forms. Rough neutral single points, and then the relaxed states' orbitals, suggested which charges could be stable with the Fermi level between about -1.3 and 3.7 eV on HSE06's scale below. No charge past ±4 was tried, nor past ±2 in a cell that differs from the clean one only by an O atom or an added H. r²SCAN relaxed the likeliest forms, and some that were built by rule, with the charge +1, 0 or −1. In each charge that it held, it also relaxed any new form among the lowest two that another learned potential found from those forms and 32 or more distortions. That search had two rounds, whose starts and forms are counted together, repeats included. The second had more and other distortions, and handed up to twice as many forms to r²SCAN. HSE06 relaxed the lowest of them and further starts, with the charge +1, 0 or −1. Each charge's lowest state was then solved again, in every functional, with a free spin and a search for lower electronic states. A charge counts only if it stays at the defect. Its periodic images are removed by this study's own solution of Komsa and Pasquarello's model, with a Gaussian charge and a fitted dipole between layers of calculated permittivity, lined up at the far atoms. As a check, HSE06 relaxed each state again in a cell of twice the area, without that search. A layer's band edges are calculated apart, in the same functional on a k-mesh, and lined up by the potential at its inner atoms. They are the bulk material's, and lack a thin layer's confinement, though a monolayer's are those of the lone sheet. A crystal's have r²SCAN's shift from spin–orbit coupling, which nothing else has, and a glass's lie in the tails of its bands. No energy has vibrations or temperature.", "known_errors": "Against 10 measured levels of dangling bonds at Si and SiC under SiO₂, HSE06 was 0.58 eV off on average (28% of the gap). That failed our check, as it did no better between like cases than predicting no change. On Si its +1/0 levels were on average 0.31 eV too low (28%), and its 0/−1 levels 0.13 eV too high (12%). On SiC those of a C adatom over a second-layer C, which may not be the measured centre, were 2.01 eV too high (62%). Against 46 measured levels of main-group defects in bulk crystals, placed in the middle of such stacks' channels, HSE06 gave a value for 43, and was 0.13 eV off on average (7% of the gap). That missed our marks, but beat predicting no change between like cases. Against 24 measured levels of transition metals placed likewise, HSE06 was 0.18 eV off on average (13% of the gap). That passed our check. Against 9 measured levels in insulators, which are less surely assigned, HSE06 gave a value for 7, and was 0.54 eV off on average (8% of the insulator's calculated gap), mostly too low. That missed our marks, but beat predicting no change between like cases. Against 36 measured valence offsets at insulators, HSE06 was 0.73 eV off on average (36% of their size), mostly too low. That missed our marks, but beat predicting no change between like cases. HSE06's isotropic hyperfine couplings were a median of 22% from 9 measured ones. That missed our marks, but beat predicting no change between like cases. A 4×4 k-mesh moved r²SCAN's formation energies of seven defects by up to 0.03 eV (about 1%) in a stack on Si that is 12 Å wide, and a Si vacancy's by 0.18 eV (about 5%) in one of 11 Å. The search for forms had one round unless the method says two, and it can miss a lower one, above all in a glass. After one round, a harder search put some charge over 0.1 eV lower in r²SCAN in 18 of 70 random defects, by 0.55 eV on average (19% of those formation energies) and up to 1.3. After two, a third round did so in 8 of 50 others, by 0.47 eV on average (23% of those formation energies) and up to 1.0. A state with fewer than two unpaired electrons had our DFT code's light search for lower electronic states, and its standard one lowered none of 180 such states. In 139 defects, VASP's r²SCAN levels on the same structures differed by 0.02 eV on average (0.8% of the first layer's HSE06 gap).", "notes": ["In charge −1 the atoms ended in different forms in HSE06 and r²SCAN, so part of their difference is one of structure.", "In charge −1 it lies 0.9 Å into the amorphous HfO₂ from interface 1, monolayer WS₂ under amorphous HfO₂.", "At a level outside the gap of monolayer WS₂, one of the two charges would in time give its carrier to those bands. It stays at the defect here, since this thin cell's gap is wider or its own atoms hold it."], "conventions": "Edges, levels and orbitals count from each functional's own valence edge of monolayer WS₂, where that layer comes nearest to the defect. A formation energy has the Fermi level there, and exchanges atoms with H₂ molecules. Atoms keep their numbers in the clean stack. The near atoms' places count from the defect's centre, with z across the layers. Each is at its periodic image nearest that, so a bond may cross the cell's edge. An IAO charge is an atom's charge in our DFT code's intrinsic atomic orbitals. A distortion leaves out any shift of the whole sheet against the film.", "band_edges_eV": {"HSE06": {"monolayer WS₂": {"valence": 0.0, "conduction": 2.07}, "amorphous HfO₂": {"valence": -1.26, "conduction": 4.3}}, "HISS": {"monolayer WS₂": {"valence": 0.0, "conduction": 2.15}, "amorphous HfO₂": {"valence": -1.71, "conduction": 4.64}}, "TASK": {"monolayer WS₂": {"valence": 0.0, "conduction": 1.78}, "amorphous HfO₂": {"valence": -0.72, "conduction": 4.6}}, "r²SCAN": {"monolayer WS₂": {"valence": 0.0, "conduction": 1.71}, "amorphous HfO₂": {"valence": -0.78, "conduction": 3.64}}}, "lowest held charges as the Fermi level rises through the gap of monolayer WS₂": {"HSE06": ["+1"], "HISS": ["+1"], "TASK": ["+1"], "r²SCAN": ["+1"]}, "charge_transition_levels": [{"charges": "+1/0", "eV": {"HSE06": 3.97, "HISS": 4.19, "TASK": 3.86, "r²SCAN": 3.53}, "against monolayer WS₂": {"over the conduction edge": ["HSE06", "HISS", "TASK", "r²SCAN"]}, "in_HSE06": {"both_charges_can_be_the_lowest": false, "note": "The two charges differ in their bonds, so the distortion and any relaxation energy include that rebonding, which may have a barrier.", "from the edges of monolayer WS₂, eV": {"over_valence": 3.97, "under_conduction": -1.9}, "from the edges of amorphous HfO₂, eV": {"over_valence": 5.22, "under_conduction": 0.33}, "at the fixed atoms of charge 0": {"vertical_level_eV": 0.79, "relaxation_energy_eV": 3.18}, "eV in a cell of twice the area": 3.95}}, {"charges": "+1/−1", "eV": {"HSE06": 2.3, "HISS": 2.47, "TASK": 2.23, "r²SCAN": 1.9}, "against monolayer WS₂": {"over the conduction edge": ["HSE06", "HISS", "TASK", "r²SCAN"]}, "in_HSE06": {"both_charges_can_be_the_lowest": true, "mass_weighted_distortion_angstrom_root_u": 11.3, "note": "The two charges differ in their bonds, so the distortion and any relaxation energy include that rebonding, which may have a barrier.", "from the edges of monolayer WS₂, eV": {"over_valence": 2.3, "under_conduction": -0.23}, "from the edges of amorphous HfO₂, eV": {"over_valence": 3.56, "under_conduction": 1.99}, "eV in a cell of twice the area": 2.28}}, {"charges": "0/−1", "eV": {"HSE06": 0.64, "HISS": 0.74, "TASK": 0.6, "r²SCAN": 0.26}, "against monolayer WS₂": {"in the gap": ["HSE06", "HISS", "TASK", "r²SCAN"]}, "in_HSE06": {"both_charges_can_be_the_lowest": false, "mass_weighted_distortion_angstrom_root_u": 9.4, "note": "The two charges differ in their bonds, so the distortion and any relaxation energy include that rebonding, which may have a barrier.", "from the edges of monolayer WS₂, eV": {"over_valence": 0.64, "under_conduction": 1.43}, "from the edges of amorphous HfO₂, eV": {"over_valence": 1.89, "under_conduction": 3.66}, "at the fixed atoms of charge 0": {"vertical_level_eV": 1.99, "relaxation_energy_eV": 1.36}, "eV in a cell of twice the area": 0.62}}], "U = E(q+1) + E(q−1) − 2E(q), in eV, by q": {"0": {"HSE06": -3.33, "HISS": -3.45, "TASK": -3.27, "r²SCAN": -3.27}}, "charge_states": [{"charge": "+1", "formation_energy_eV": {"HSE06": -2.22, "HISS": -2.32, "r²SCAN": -1.77}, "in_HSE06": {"net_spin_moment_mu_B": 0, "atoms": [{"atom": "H199", "bonds_angstrom": {"O160": 0.967}, "iao_charge": 0.34}], "new_bonds_angstrom": {"O160–H199": 0.97}, "largest_move_of_a_host_atom_angstrom": {"within 5 Å": 0.22, "beyond": 0.11}, "included_correction_for_periodic_images_eV": 0.06, "near_atoms_angstrom": {"S7": [-0.87, -0.56, -1.22], "S21": [0.72, 2.19, -1.22], "S18": [2.3, -0.55, -1.21], "O124": [-0.18, -0.92, 2.5], "O183": [-0.01, 1.86, 2.02], "W20": [-0.86, 1.27, -2.77], "O160": [-2.84, 0.09, 1.43], "Hf53": [1.26, 0.59, 2.89], "W17": [0.72, -1.47, -2.76], "H199": [-3.18, -0.08, 0.54], "S10": [-2.44, 2.19, -1.21], "S39": [0.72, -3.31, -1.21], "Hf69": [-2.21, -1.51, 2.63], "W32": [2.3, 1.27, -2.77], "H194": [0.98, 3.42, 1.64], "O178": [-1.03, -3.18, 2.09], "W6": [-2.45, -1.48, -2.78]}}, "change of HSE06's formation energy in a cell of twice the area, eV": 0.02, "higher_forms_without_the_electronic_search": {"HSE06": [{"eV_higher": 0.3, "net_spin_moment_mu_B": 0, "new_bonds_angstrom": {"Hf52–O143": 2.42, "Hf58–O159": 2.52, "Hf63–O168": 2.81, "Hf77–O121": 2.46, "O183–H199": 0.98}}], "r²SCAN": [{"eV_higher": 0.03, "net_spin_moment_mu_B": 0, "new_bonds_angstrom": {"O160–H199": 0.96}}, {"eV_higher": 0.17, "net_spin_moment_mu_B": 0, "new_bonds_angstrom": {"O124–H199": 0.97}}]}}, {"charge": "0", "formation_energy_eV": {"HSE06": 1.75, "HISS": 1.88, "r²SCAN": 1.76}, "in_HSE06": {"net_spin_moment_mu_B": 1, "atoms": [{"atom": "H199", "bonds_angstrom": {"S7": 1.398}, "iao_charge": 0.06}, {"atom": "W6", "bonds_angstrom": {"S3": 2.375, "S8": 2.376, "S28": 2.382, "S2": 2.399, "S27": 2.403, "S7": 2.657}, "iao_charge": 0.4, "iao_charge_in_the_clean_stack": 0.43}], "new_bonds_angstrom": {"S7–H199": 1.4}, "largest_move_of_a_host_atom_angstrom": {"within 5 Å": 0.19, "beyond": 0.12}, "hirshfeld_spins": {"W6": 0.5, "S7": 0.14, "H199": 0.1}, "hyperfine_couplings_MHz": [{"atom": "H199", "isotope": "H-1", "isotropic": 300.4, "principal_values": [299.5, 300.8, 300.9]}, {"atom": "S7", "isotope": "S-33", "isotropic": 194.6, "principal_values": [178.9, 197.3, 207.5]}, {"atom": "W6", "isotope": "W-183", "isotropic": 43.4, "principal_values": [9.6, 44.7, 75.9]}, {"atom": "W20", "isotope": "W-183", "isotropic": -9.6, "principal_values": [-12.0, -10.2, -6.7]}], "localised_orbitals": [{"eV": 0.78, "spin": "up", "filling": 1.0, "share_on_the_near_atoms": 0.68, "largest_shares": {"W6": 0.33, "S7": 0.13, "H199": 0.11}}, {"eV": 2.0, "spin": "down", "filling": 0.0, "share_on_the_near_atoms": 0.58, "largest_shares": {"W6": 0.2, "H199": 0.1, "S7": 0.09, "W17": 0.06}}], "included_correction_for_periodic_images_eV": 0.0, "near_atoms_angstrom": {"H199": [0.0, 0.0, 0.0], "S7": [-0.8, -0.51, -1.02], "S21": [0.71, 2.2, -1.17], "O124": [-0.13, -0.92, 2.45], "S18": [2.29, -0.56, -1.15], "O183": [0.02, 1.85, 2.0], "W20": [-0.88, 1.26, -2.68], "W17": [0.7, -1.47, -2.67], "O160": [-2.81, 0.02, 1.43], "Hf53": [1.29, 0.58, 2.88], "S10": [-2.49, 2.18, -1.15], "S39": [0.69, -3.34, -1.15], "Hf69": [-2.22, -1.5, 2.53], "W32": [2.28, 1.26, -2.72], "H194": [1.0, 3.41, 1.66], "O178": [-1.01, -3.2, 2.04], "W6": [-2.52, -1.51, -2.79], "S2": [-4.07, -0.61, -1.19], "S27": [-2.5, -3.31, -1.2], "S8": [-0.89, -0.56, -4.23], "S3": [-4.09, -0.57, -4.3], "S28": [-2.47, -3.34, -4.32]}}, "change of HSE06's formation energy in a cell of twice the area, eV": 0.0}, {"charge": "−1", "formation_energy_eV": {"HSE06": 2.39, "HISS": 2.62, "r²SCAN": 2.02}, "in_HSE06": {"net_spin_moment_mu_B": 0, "atoms": [{"atom": "H199", "bonds_angstrom": {"Hf53": 1.91}, "iao_charge": -0.37}, {"atom": "Hf53", "bonds_angstrom": {"H199": 1.91, "O183": 1.957, "O124": 2.014, "O110": 2.049, "O120": 2.223, "O157": 2.385}, "iao_charge": 1.48, "iao_charge_in_the_clean_stack": 1.6}, {"atom": "O155", "bonds_angstrom": {"H191": 1.005, "Hf70": 2.127, "Hf59": 2.131}, "bond_angles_degrees": [112.9, 115.0, 130.4], "iao_charge": -0.79, "iao_charge_in_the_clean_stack": -0.85}], "new_bonds_angstrom": {"Hf52–O143": 2.53, "Hf53–H199": 1.91, "Hf58–O159": 2.53}, "broken_bonds_angstrom": {"Hf53–O155": 3.3}, "largest_move_of_a_host_atom_angstrom": {"within 5 Å": 0.97, "beyond": 0.28}, "localised_orbitals": [{"eV": -0.83, "spin": "both", "filling": 1.0, "share_on_the_near_atoms": 0.53, "largest_shares": {"H199": 0.28, "O155": 0.05}}], "included_correction_for_periodic_images_eV": 0.06, "near_atoms_angstrom": {"S7": [-0.74, -0.64, -1.17], "H199": [2.08, 0.49, 1.28], "S21": [0.86, 2.11, -1.19], "O124": [-0.31, -0.96, 2.49], "O183": [-0.17, 1.98, 1.88], "S18": [2.44, -0.64, -1.2], "Hf53": [0.9, 0.61, 2.78], "W20": [-0.74, 1.19, -2.72], "O160": [-2.86, -0.06, 1.42], "W17": [0.84, -1.55, -2.73], "S10": [-2.32, 2.1, -1.16], "S39": [0.86, -3.38, -1.17], "Hf69": [-2.33, -1.58, 2.53], "H191": [3.26, 0.67, 1.84], "W32": [2.43, 1.19, -2.75], "W6": [-2.33, -1.55, -2.72], "H194": [0.96, 3.45, 1.58], "O178": [-1.06, -3.24, 2.06], "O157": [2.09, -1.33, 3.48], "O155": [4.16, 0.81, 2.26], "O120": [2.13, 2.24, 3.68], "O110": [0.54, 0.53, 4.8], "Hf70": [5.51, -0.79, 1.83], "Hf59": [4.26, 2.34, 3.73]}}, "change of HSE06's formation energy in a cell of twice the area, eV": -0.02, "higher_forms_without_the_electronic_search": {"HSE06": [{"eV_higher": 0.04, "net_spin_moment_mu_B": 0, "new_bonds_angstrom": {"Hf53–H199": 2.21, "H191–H199": 0.76}, "broken_bonds_angstrom": {"O155–H191": 2.58}}], "r²SCAN": [{"eV_higher": 0.08, "net_spin_moment_mu_B": 0, "new_bonds_angstrom": {"Hf53–H199": 1.91, "Hf58–O159": 2.47}, "broken_bonds_angstrom": {"Hf53–O155": 3.3}}, {"eV_higher": 0.27, "net_spin_moment_mu_B": 0, "new_bonds_angstrom": {"Hf53–H191": 1.93, "O124–H199": 0.98}, "broken_bonds_angstrom": {"O155–H191": 2.78}}, {"eV_higher": 0.95, "net_spin_moment_mu_B": 0, "new_bonds_angstrom": {"Hf58–O159": 2.55, "Hf77–H199": 1.94}}, {"eV_higher": 1.11, "net_spin_moment_mu_B": 0, "new_bonds_angstrom": {"S21–H199": 1.43}}, {"eV_higher": 1.17, "net_spin_moment_mu_B": 0, "new_bonds_angstrom": {"Hf69–H199": 1.88, "Hf77–O160": 2.49}}, {"eV_higher": 1.22, "net_spin_moment_mu_B": 0, "new_bonds_angstrom": {"S7–H199": 1.4}}, {"eV_higher": 1.31, "net_spin_moment_mu_B": 0, "new_bonds_angstrom": {"S10–H199": 1.41}}, {"eV_higher": 1.45, "net_spin_moment_mu_B": 0, "new_bonds_angstrom": {"S2–H199": 1.41}}]}}], "agreement_of_the_functionals": {"formation_energies_of_one_sign": "3 of 3"}, "run_times": ["r²SCAN relaxation in our DFT code, 19 runs (198 to 199 atoms): 143 to 1,327 s each on 16 vCPUs (AMD EPYC, Intel Xeon, Intel Xeon 6975P-C).", "search of the defect's forms with the learned potential PET-MAD, 2 runs (199 atoms): 270 to 286 s each on 16 vCPUs (AMD EPYC).", "r²SCAN single point with a search for lower states in our DFT code (198 atoms): 217 s on 16 vCPUs (AMD EPYC).", "r²SCAN rough single points on the proposed forms in our DFT code, 4 runs (199 atoms): 110 to 223 s each on 16 vCPUs (AMD EPYC, AMD EPYC 9755, Intel Xeon, Intel Xeon 6975P-C).", "relaxations with a learned potential, and not DFT, 6 runs (199 atoms): 7 to 18 s each on one shared H100.", "r²SCAN single point with a search for lower states in our DFT code, 3 runs (199 atoms): 17 to 18 s each on one H100.", "r²SCAN relaxation in our DFT code, 13 runs (198 to 199 atoms): 15 to 30 s each on one H100.", "HSE06 relaxation in our DFT code (198 atoms): 1,190 s on 16 vCPUs (AMD EPYC).", "HSE06 single point with a search for lower states in our DFT code (198 atoms): 57 s on one H200.", "HSE06 relaxation in our DFT code, 8 runs (199 to 397 atoms): 21 to 132 s each on one H100.", "HSE06 single point with a search for lower states in our DFT code, 5 runs (199 atoms): 56 to 63 s each on one H100.", "HISS single point with a search for lower states in our DFT code, 4 runs (198 to 199 atoms): 74 to 91 s each on one H100.", "TASK single point with a search for lower states in our DFT code, 3 runs (199 atoms): 18 to 26 s each on one H100.", "TASK single point with a search for lower states in our DFT code (198 atoms): 602 s on 16 vCPUs (AMD EPYC).", "HSE06 relaxation in our DFT code (396 atoms): 54 s on one H200."]}